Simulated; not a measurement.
{"formula": "C14H13BN6ORuS", "space_group": "P-1", "property": "Bader charges", "method": {"name": "r²SCAN+rVV10, with Bader's analysis of the density", "program": "our DFT code", "known_error": "In our tests on over 100 crystals, our DFT code's and VASP's mean charges of an element differed by 0.01 e in the median, and by about 0.3 e at most, in perchlorates, where our DFT code's match a calculation with all the electrons."}, "notes": ["Sites are numbered by element in the order of the structure's list, and are given only where an element's atoms differ by 0.05 e or more.", "A Bader charge is not an oxidation state: in a salt it's usually smaller, and in an alloy it also counts how the atoms share the space.", "Our own script averages the atoms' charges, and gives any maximum of the density on a bond between two like atoms of a non-metal or metalloid to those atoms.", "The remaining notes are on the crystal's structure and ground state.", "In a crystal of molecules, the gap in r²SCAN+rVV10 was typically 35 to 45% narrower than by G₀W₀ in our tests."], "structure": {"cell": {"a": 8.823, "b": 9.555, "c": 10.069, "alpha": 74.07, "beta": 77.86, "gamma": 78.75}, "sites": [["Ru", "2i", 0.1658, 0.3078, 0.0909], ["B", "2i", 0.3675, 0.1031, 0.3216], ["C", "2i", 0.0212, 0.0165, 0.2384], ["C", "2i", 0.0502, 0.8879, 0.3423], ["C", "2i", 0.0683, 0.6278, 0.8531], ["C", "2i", 0.1382, 0.2667, 0.9321], ["C", "2i", 0.154, 0.656, 0.7209], ["C", "2i", 0.1609, 0.4671, 0.3361], ["C", "2i", 0.1842, 0.9024, 0.3853], ["C", "2i", 0.2173, 0.4357, 0.4625], ["C", "2i", 0.3032, 0.2964, 0.474], ["C", "2i", 0.3205, 0.6161, 0.7117], ["C", "2i", 0.3405, 0.8802, 1.0046], ["C", "2i", 0.3674, 0.5553, 0.8376], ["C", "2i", 0.3799, 0.9274, 0.8608], ["C", "2i", 0.4754, 0.7904, 0.0471], ["O", "2i", 0.1253, 0.2415, 0.829], ["N", "2i", 0.1309, 0.1018, 0.2203], ["N", "2i", 0.2096, 0.3541, 0.276], ["N", "2i", 0.2305, 0.0312, 0.3108], ["N", "2i", 0.2976, 0.2499, 0.3608], ["N", "2i", 0.4119, 0.2173, 0.0636], ["N", "2i", 0.4716, 0.1325, 0.1776], ["H", "2i", 0.017, 0.2021, 0.62], ["H", "2i", 0.0705, 0.9475, 0.8245], ["H", "2i", 0.0875, 0.5632, 0.2864], ["H", "2i", 0.0973, 0.7082, 0.6306], ["H", "2i", 0.1963, 0.5025, 0.5367], ["H", "2i", 0.2499, 0.8322, 0.4637], ["H", "2i", 0.2304, 0.9058, 0.0695], ["H", "2i", 0.3145, 0.9997, 0.783], ["H", "2i", 0.3667, 0.2269, 0.5546], ["H", "2i", 0.4028, 0.6332, 0.6143], ["H", "2i", 0.4402, 0.0236, 0.4086], ["H", "2i", 0.4845, 0.5193, 0.8615], ["H", "2i", 0.497, 0.7314, 0.1508], ["S", "2i", 0.2041, 0.5513, 0.9692]], "relaxed_in": "r²SCAN+rVV10", "starting_structure": "a measured one from the Crystallography Open Database"}, "values": {"mean_charges_e": {"Ru": 1.12, "B": 2.2, "C": 0.21, "O": -1.23, "N": -0.93, "H": 0.03, "S": 0.13}, "charges_of_unlike_sites_e": {"C1": 0.47, "C2": -0.02, "C3": -0.32, "C4": 0.96, "C5": -0.06, "C6": 0.47, "C7": 0.43, "C8": -0.03, "C9": 0.42, "C10": -0.03, "C11": -0.01, "C12": -0.26, "C13": 0.43, "C14": 0.47, "N1": -0.77, "N2": -0.81, "N3": -1.05, "N4": -1.06, "N5": -0.79, "N6": -1.07, "H1": 0.1, "H2": 0.1, "H3": 0.11, "H4": 0.04, "H5": 0.1, "H6": 0.09, "H7": 0.09, "H8": 0.09, "H9": 0.09, "H10": 0.05, "H11": -0.62, "H12": 0.1, "H13": 0.08}, "mean_basin_volumes_Å3": {"Ru": 12.9, "B": 1.9, "C": 11.5, "O": 20.5, "N": 11.1, "H": 7.1, "S": 20.7}}, "ground_state": {"method": "r²SCAN+rVV10", "program": "our DFT code", "energy_above_hull_meV_per_atom": 294, "magnetic_order": "none"}, "notes_on_the_results": {"notes": ["The basins leave out 5% of the cell, where the density is under 0.001 electrons per bohr³."]}, "run_times": {"this_property": ["Our DFT code, r²SCAN+rVV10 single point with Bader charges (74 atoms, 60 k-points): 75 s on 16 vCPUs (Intel Xeon)."]}}